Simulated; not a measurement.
{"formula": "Ti7Sn3O20", "space_group": "Cmmm", "property": "phonon spectrum", "method": {"name": "harmonic phonons by finite displacements in r²SCAN", "program": "Our DFT code for the forces and phonopy 4.13 for the interpolation, with our own scripts for the force constants and sums", "known_error": "In our tests of r²SCAN, 11 of 136 crystals with a measured structure had an imaginary mode, and in 7 crystals whose lowest mode was at 20i to 73i cm⁻¹, VASP's lay within 9 cm⁻¹ of it."}, "notes": ["The force constants are from frozen waves at 10 distinct wavevectors, on a superlattice that is at least 13 Å across.", "The LO–TO splitting is from Born charges and ε∞ found by perturbation theory in our DFT code with r²SCAN.", "The zone's boundary is listed only where a wave doubles the cell.", "The dispersion's lines are in the reciprocal axes of the conventional cell, and run from Γ up to the wave that doubles the primitive cell. A point with * is interpolated, which is least sure for the lowest branches, and can make a real mode imaginary. At ζ = 0 the longitudinal modes have their shift for that direction.", "A negative frequency is an imaginary one.", "Wavevectors q are in the reciprocal axes of the conventional cell.", "The values leave out spin–orbit coupling.", "The remaining notes are on the crystal's structure and ground state.", "The gap in r²SCAN is typically 20 to 30% too narrow, by our tests."], "caution": "Some of these results are doubtful; see the notes after them.", "values": {"has_imaginary_modes": true, "most_imaginary_frequency_cm-1": -81, "most_imaginary_at": "q = (1, 0, 1/2)", "highest_frequency_cm-1": 800, "optical_frequencies_at_gamma_cm-1": [-78, -75, -41, -40, 85, 94, 95, 97, 130, 140, 147, 170, 174, 177, 187, 193, 201, 219, 223, 229, 231, 232, 248, 252, 256, 257, 260, 268, 283, 297, 299, 306, 317, 326, 329, 337, 340, 342, 347, 350, 361, 364, 366, 376, 377, 396, 396, 402, 403, 407, 410, 413, 424, 438, 446, 453, 464, 466, 468, 471, 475, 477, 483, 484, 499, 512, 517, 520, 545, 567, 569, 574, 576, 576, 583, 586, 587, 597, 689, 698, 710, 712, 733, 746, 769, 773, 794], "frequencies_at_zone_boundary_cm-1": {"q = (1, 0, 1/2)": [-81, -76, -42, -40, 68, 78, 93, 95, 100, 102, 153, 156, 159, 161, 181, 199, 207, 214, 218, 223, 224, 239, 251, 258, 263, 263, 264, 265, 268, 285, 290, 297, 298, 299, 305, 305, 306, 307, 309, 316, 321, 323, 340, 354, 356, 362, 362, 368, 371, 379, 380, 388, 402, 411, 416, 436, 438, 440, 447, 448, 448, 451, 458, 462, 464, 488, 494, 497, 498, 500, 502, 509, 512, 515, 530, 534, 541, 582, 587, 593, 700, 707, 715, 722, 726, 734, 761, 762, 769, 773], "q = (1, 0, 0)": [-79, -75, -47, -43, 66, 77, 95, 99, 99, 100, 102, 120, 178, 200, 207, 211, 212, 218, 220, 234, 236, 238, 240, 255, 263, 264, 265, 266, 271, 272, 280, 280, 285, 287, 298, 298, 305, 306, 309, 311, 318, 321, 341, 358, 365, 365, 366, 370, 373, 388, 399, 404, 410, 411, 412, 419, 429, 439, 441, 446, 448, 451, 453, 466, 469, 491, 494, 495, 497, 498, 506, 507, 511, 515, 531, 536, 541, 582, 587, 593, 702, 710, 712, 716, 731, 735, 761, 761, 769, 773], "q = (0, 0, 1/2)": [-77, -76, -41, -38, 47, 49, 50, 56, 102, 103, 107, 108, 146, 151, 152, 174, 181, 184, 193, 198, 204, 219, 220, 231, 250, 252, 256, 268, 273, 293, 298, 301, 302, 307, 311, 314, 315, 318, 322, 344, 353, 354, 356, 361, 368, 381, 381, 383, 388, 391, 412, 417, 420, 426, 427, 427, 438, 453, 464, 464, 468, 473, 475, 478, 479, 483, 502, 512, 517, 521, 542, 568, 569, 574, 576, 576, 583, 585, 591, 593, 689, 692, 702, 730, 730, 738, 755, 758, 788, 788], "q = (1/2, 1/2, 0)": [69, 76, 96, 111, 122, 126, 127, 129, 138, 142, 142, 150, 154, 154, 187, 190, 192, 205, 210, 210, 236, 239, 244, 249, 250, 251, 258, 258, 266, 267, 283, 288, 289, 295, 296, 306, 306, 309, 313, 319, 320, 326, 330, 362, 364, 365, 377, 382, 387, 392, 397, 404, 409, 435, 439, 446, 453, 453, 454, 460, 462, 463, 464, 468, 470, 473, 480, 506, 511, 517, 528, 529, 536, 543, 586, 589, 590, 637, 641, 642, 676, 677, 679, 688, 740, 743, 760, 761, 792, 792], "q = (1/2, 1/2, 1/2)": [70, 80, 92, 106, 111, 112, 137, 139, 140, 145, 148, 153, 157, 164, 187, 196, 198, 200, 201, 201, 238, 242, 246, 249, 253, 256, 256, 257, 258, 269, 270, 270, 274, 290, 302, 306, 309, 309, 311, 321, 321, 341, 351, 360, 366, 369, 371, 375, 390, 393, 397, 405, 419, 424, 428, 450, 451, 451, 455, 460, 460, 465, 467, 468, 468, 473, 481, 507, 510, 520, 527, 532, 533, 543, 587, 589, 591, 640, 640, 643, 661, 666, 700, 713, 720, 722, 776, 780, 782, 784]}, "dispersion_cm-1": {"(ζ, 0, 0)": {"ζ = 0": [-78, -75, -41, -40, 0, 0, 0, 85, 94, 95, 97, 130, 140, 170, 174, 177, 187, 193, 200, 219, 223, 224, 231, 232, 248, 252, 256, 257, 260, 268, 283, 297, 299, 304, 317, 322, 329, 337, 340, 342, 347, 350, 354, 364, 366, 376, 377, 396, 397, 402, 403, 407, 410, 411, 413, 424, 438, 446, 453, 465, 468, 470, 471, 477, 483, 484, 499, 503, 517, 520, 544, 545, 567, 569, 574, 576, 583, 586, 587, 597, 689, 698, 710, 712, 733, 746, 769, 773, 776, 794], "ζ = 1/2": [-76, -41, 65, 68, 79, 97, 99, 103, 120, 133, 141, 147, 152, 176, 179, 200, 201, 206, 218, 219, 222, 226, 227, 251, 254, 255, 257, 267, 267, 268, 271, 281, 288, 292, 295, 295, 310, 315, 323, 328, 328, 337, 344, 354, 367, 379, 382, 383, 384, 393, 394, 408, 408, 416, 416, 421, 439, 443, 449, 452, 459, 464, 467, 469, 475, 488, 491, 496, 499, 514, 526, 529, 538, 542, 557, 562, 581, 587, 636, 648, 669, 675, 709, 712, 727, 728, 765, 771, 772, 794], "ζ = 1": [-79, -75, -47, -43, 66, 77, 95, 99, 99, 100, 102, 120, 178, 200, 207, 211, 212, 218, 220, 234, 236, 238, 240, 255, 263, 264, 265, 266, 271, 272, 280, 280, 285, 287, 298, 298, 305, 306, 309, 311, 318, 321, 341, 358, 365, 365, 366, 370, 373, 388, 399, 404, 410, 411, 412, 419, 429, 439, 441, 446, 448, 451, 453, 466, 469, 491, 494, 495, 497, 498, 506, 507, 511, 515, 531, 536, 541, 582, 587, 593, 702, 710, 712, 716, 731, 735, 761, 761, 769, 773]}, "(0, ζ, 0)": {"ζ = 0": [-75, -41, -40, 0, 0, 0, 42, 85, 94, 97, 110, 130, 140, 147, 170, 177, 187, 193, 201, 218, 223, 229, 231, 232, 247, 252, 256, 257, 260, 268, 283, 297, 299, 306, 315, 326, 329, 337, 340, 342, 347, 350, 355, 361, 366, 376, 377, 396, 397, 402, 403, 407, 407, 410, 424, 432, 438, 446, 453, 463, 465, 468, 475, 477, 483, 484, 499, 506, 512, 517, 545, 567, 569, 569, 574, 576, 576, 586, 587, 597, 689, 698, 710, 712, 733, 746, 769, 773, 789, 794], "ζ = 1/2": [-77, -43, 59, 89, 91, 100, 101, 116, 127, 132, 140, 147, 157, 164, 177, 193, 199, 207, 213, 215, 217, 231, 233, 246, 247, 253, 256, 268, 268, 269, 278, 283, 287, 289, 290, 301, 310, 314, 318, 324, 329, 330, 352, 363, 373, 379, 382, 388, 395, 398, 406, 413, 416, 419, 421, 424, 436, 439, 441, 454, 459, 465, 470, 480, 484, 485, 485, 495, 496, 520, 522, 537, 547, 559, 566, 578, 581, 585, 588, 646, 675, 686, 709, 711, 732, 734, 764, 772, 776, 795], "ζ = 1": [-79, -75, -47, -43, 66, 77, 95, 99, 99, 100, 102, 120, 178, 200, 207, 211, 212, 218, 220, 234, 236, 238, 240, 255, 263, 264, 265, 266, 271, 272, 280, 280, 285, 287, 298, 298, 305, 306, 309, 311, 318, 321, 341, 358, 365, 365, 366, 370, 373, 388, 399, 404, 410, 411, 412, 419, 429, 439, 441, 446, 448, 451, 453, 466, 469, 491, 494, 495, 497, 498, 506, 507, 511, 515, 531, 536, 541, 582, 587, 593, 702, 710, 712, 716, 731, 735, 761, 761, 769, 773]}, "(0, 0, ζ)": {"ζ = 0": [-78, -75, -41, -40, 0, 0, 0, 85, 94, 95, 97, 140, 141, 147, 170, 174, 177, 187, 201, 202, 219, 223, 229, 232, 248, 252, 256, 257, 260, 260, 268, 297, 299, 306, 317, 326, 329, 337, 340, 341, 347, 350, 361, 363, 364, 376, 377, 396, 397, 402, 403, 407, 410, 413, 424, 438, 446, 450, 463, 465, 468, 471, 475, 477, 483, 484, 499, 512, 517, 520, 545, 565, 569, 574, 576, 576, 583, 586, 587, 597, 688, 698, 707, 712, 733, 740, 758, 769, 773, 794], "ζ = 1/4*": [-77, -75, -41, -40, 25, 26, 52, 71, 77, 103, 105, 142, 143, 150, 159, 160, 178, 191, 197, 203, 207, 222, 229, 235, 245, 250, 253, 258, 264, 279, 293, 295, 299, 306, 318, 318, 322, 325, 330, 346, 353, 355, 359, 359, 363, 378, 380, 388, 393, 394, 411, 412, 414, 420, 422, 435, 443, 451, 464, 465, 468, 472, 475, 478, 480, 483, 500, 512, 517, 521, 544, 566, 569, 574, 576, 576, 583, 585, 589, 595, 688, 698, 701, 722, 732, 740, 757, 761, 781, 793], "ζ = 1/2": [-77, -76, -41, -38, 47, 49, 50, 56, 102, 103, 107, 108, 146, 151, 152, 174, 181, 184, 193, 198, 204, 219, 220, 231, 250, 252, 256, 268, 273, 293, 298, 301, 302, 307, 311, 314, 315, 318, 322, 344, 353, 354, 356, 361, 368, 381, 381, 383, 388, 391, 412, 417, 420, 426, 427, 427, 438, 453, 464, 464, 468, 473, 475, 478, 479, 483, 502, 512, 517, 521, 542, 568, 569, 574, 576, 576, 583, 585, 591, 593, 689, 692, 702, 730, 730, 738, 755, 758, 788, 788]}}, "density_of_states": {"bin_width_cm-1": 40, "percent_of_modes": [0, 2, 5, 4, 5, 7, 9, 8, 6, 8, 6, 10, 6, 5, 4, 2, 1, 4, 2, 4], "percent_imaginary": 1.3}, "mean_frequency_cm-1": null, "zero_point_energy_meV_per_atom": null, "vibrational_entropy_J_per_K_mol_atoms": null, "isochoric_heat_capacity_J_per_K_mol_atoms": null}, "structure": {"cell": {"a": 6.573, "b": 6.572, "c": 15.153}, "sites": [["Ti", "2a", 0, 0, 0], ["Ti", "4k", 0, 0, 0.4005], ["Ti", "4l", 0, 0.5, 0.0971], ["Ti", "4l", 0, 0.5, 0.2982], ["Sn", "2c", 0.5, 0, 0.5], ["Sn", "4k", 0, 0, 0.2], ["O", "4g", 0.3055, 0, 0], ["O", "4j", 0, 0.1879, 0.5], ["O", "8n", 0, 0.1994, 0.0951], ["O", "8n", 0, 0.2005, 0.3036], ["O", "8o", 0.2998, 0, 0.3956], ["O", "8o", 0.312, 0, 0.1984]], "relaxed_in": "r²SCAN", "starting_structure": "a calculated one from the Materials Project"}, "ground_state": {"method": "r²SCAN", "program": "our DFT code", "energy_above_hull_meV_per_atom": 37, "magnetic_order": "none"}, "notes_on_the_results": {"notes": ["There are imaginary modes at 8 of the 10 wavevectors that were calculated. The lowest calculated mode is 81i cm⁻¹ at q = (1, 0, 1/2). It has 99% of its kinetic energy on Ti, and moves the atoms mostly along a. Ti moves furthest. So the crystal would distort at 0 K, unless zero-point motion prevents it. Heat can make such a structure stable, which harmonic phonons can't show.", "The optical frequencies at Γ are without the shift of the longitudinal modes, which takes none above the highest.", "The sums over the modes don't count as values, since they need every mode to be real. With every imaginary mode, which is 1.3% of all, taken as a real one of the same size, the sums over the zone give a mean frequency of 378 cm⁻¹, a zero-point energy of 70.3 meV per atom, and at 298 K an entropy of 17.8 and a heat capacity of 18.6 J/(K·mol of atoms). The lowest gap in the spectrum runs from 650 to 661 cm⁻¹."]}, "run_times": {"this_property": ["Our DFT code, r²SCAN single point, 183 runs: from 19 s (30 atoms, 128 k-points) to 6.0 min (120 atoms, 32 k-points) on 16 vCPUs, summing to 4.8 h.", "Our DFT code, r²SCAN DFPT permittivity and Born charges with their ground state (30 atoms, 50 k-points, further k-points of its own for the field's response): 50 s on 16 vCPUs (AMD EPYC).", "phonopy, phonon spectrum and thermal properties from given force constants (30 atoms): 15 s on 4 vCPUs (Intel Xeon).", "phonopy, phonon density of states from given force constants (30 atoms): 2 s on 4 vCPUs (Intel Xeon).", "phonopy, phonon dispersion from given force constants (30 atoms): 2 s on 4 vCPUs (Intel Xeon).", "Together these used 76 vCPU-hours."]}}